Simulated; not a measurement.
{"formula": "CaMoON2", "space_group": "P1", "property": "elastic stiffness", "method": {"name": "r²SCAN, from the stresses under strains of about 1% with the atoms relaxed, at 0 K", "program": "dft", "known_error": "In our tests of r²SCAN on semiconductors and insulators without moments, the bulk modulus was typically 6% from the measured one (167 crystals), and the shear modulus 4%, mostly too high (57)."}, "notes": ["The constants are the independent ones, in Voigt's notation, with x along a and y in the plane of a and b.", "The first three moduli are a polycrystal's, as Hill's means of Reuss's and Voigt's bounds, and they give the sound speeds and the Debye temperature. The hydrostatic bulk modulus is a single crystal's, in the limit of zero pressure. The minimum conductivity is Cahill's estimate of what vibrations alone would carry in the same solid fully disordered, at high temperature, and isn't the crystal's.", "An elastically stable crystal can still have unstable vibrations.", "The remaining notes are on the crystal's structure and ground state.", "The gap in r²SCAN is typically 20 to 30% too narrow, by our tests."], "structure": {"cell": {"a": 5.508, "b": 5.554, "c": 9.692, "alpha": 74.82, "beta": 73.49, "gamma": 60.98}, "sites": [["Ca", "1a", 0, 0, 0], ["Ca", "1a", 0.2401, 0.2393, 0.2529], ["Ca", "1a", 0.4877, 0.485, 0.4987], ["Ca", "1a", 0.7493, 0.7793, 0.7349], ["Mo", "1a", 0.0909, 0.1515, 0.6328], ["Mo", "1a", 0.3628, 0.3939, 0.872], ["Mo", "1a", 0.6388, 0.6177, 0.1175], ["Mo", "1a", 0.8747, 0.8537, 0.3674], ["O", "1a", 0.0828, 0.8928, 0.5383], ["O", "1a", 0.5154, 0.0254, 0.5397], ["O", "1a", 0.5585, 0.3616, 0.0539], ["O", "1a", 0.7895, 0.238, 0.3067], ["N", "1a", 0.0189, 0.4741, 0.0367], ["N", "1a", 0.2187, 0.309, 0.7565], ["N", "1a", 0.2257, 0.7038, 0.265], ["N", "1a", 0.31, 0.7349, 0.795], ["N", "1a", 0.4878, 0.9248, 1.0012], ["N", "1a", 0.6793, 0.8013, 0.2671], ["N", "1a", 0.7782, 0.1908, 0.7761], ["N", "1a", 0.9547, 0.4702, 0.5098]], "relaxed_in": "r²SCAN", "starting_structure": "a calculated one from the Open Quantum Materials Database"}, "values": {"bulk_modulus_GPa": 127, "shear_modulus_GPa": 69.9, "young_modulus_GPa": 177, "poisson_ratio": 0.27, "elastically_stable": true, "elastic_constants_GPa": {"C11": 282, "C12": 105, "C13": 74.9, "C22": 250, "C23": 65.3, "C33": 204, "C44": 64.3, "C55": 61.1, "C66": 83.8, "C14": -6.2, "C15": -15.3, "C16": -3.0, "C24": 42.0, "C25": -7.2, "C26": -9.9, "C34": 19.0, "C35": -22.4, "C36": -6.7, "C45": 4.9, "C46": -3.4, "C56": -14.8}, "density_g_per_cm3": 4.86, "hydrostatic_bulk_modulus_GPa": 118, "bulk_modulus_bounds_GPa": [118, 136], "shear_modulus_bounds_GPa": [65.3, 74.6], "universal_anisotropy_index": 0.87, "bulk_over_shear_modulus": 1.82, "young_moduli_along_x_y_z_GPa": [214, 177, 168], "linear_compressibilities_along_x_y_z_per_TPa": [1.45, 2.99, 4.03], "longitudinal_sound_speed_km_per_s": 6.73, "transverse_sound_speed_km_per_s": 3.79, "mean_sound_speed_km_per_s": 4.22, "debye_temperature_K": 544, "minimum_lattice_thermal_conductivity_W_per_m_K": 1.5}, "ground_state": {"method": "r²SCAN", "program": "dft", "energy_above_hull_meV_per_atom": 89, "magnetic_order": "none"}, "run_times": {"this_property": ["r²SCAN relaxation in a fixed cell for the elastic constants, 13 runs (20 atoms, 90 k-points): from 34 s (7 steps) to 89 s (8 steps) on 16 vCPUs, summing to 13 min."]}}